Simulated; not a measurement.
{"formula": "Y2Pd3AuGe4", "space_group": "P-4m2", "property": "Bader charges", "method": {"name": "r²SCAN, with Bader's analysis of the density", "program": "our DFT code", "known_error": "In our tests on over 100 crystals, our DFT code's and VASP's mean charges of an element differed by 0.01 e in the median, and by about 0.3 e at most, in perchlorates, where our DFT code's match a calculation with all the electrons."}, "notes": ["Sites are numbered by element in the order of the structure's list, and are given only where an element's atoms differ by 0.05 e or more.", "A Bader charge is not an oxidation state: in a salt it's usually smaller, and in an alloy it also counts how the atoms share the space.", "Our own script averages the atoms' charges, and gives any maximum of the density on a bond between two like atoms of a non-metal or metalloid to those atoms.", "Electrons between the atoms, as in an electride, count as an atom's unless the density has a maximum there.", "The values leave out spin–orbit coupling."], "values": {"mean_charges_e": {"Y": 1.79, "Pd": -0.85, "Au": -0.84, "Ge": -0.05}, "charges_of_unlike_sites_e": {"Pd1": -0.57, "Pd2": -0.99, "Ge1": 0.02, "Ge2": 0.02, "Ge3": -0.12}, "mean_basin_volumes_Å3": {"Y": 16.2, "Pd": 20.4, "Au": 22.2, "Ge": 17.6}}, "structure": {"cell": {"a": 4.249, "c": 10.333}, "sites": [["Y", "2g", 0, 0.5, 0.2492], ["Pd", "1a", 0, 0, 0], ["Pd", "2g", 0, 0.5, 0.6273], ["Au", "1b", 0.5, 0.5, 0], ["Ge", "1c", 0.5, 0.5, 0.5], ["Ge", "1d", 0, 0, 0.5], ["Ge", "2g", 0, 0.5, 0.8597]], "relaxed_in": "r²SCAN", "starting_structure": "a calculated one from the Alexandria database"}, "ground_state": {"method": "r²SCAN", "program": "our DFT code", "energy_above_hull_meV_per_atom": 45, "magnetic_order": "none"}, "run_times": {"this_property": ["Our DFT code, r²SCAN single point with Bader charges (10 atoms, 486 k-points): 39 s on 4 vCPUs (AMD EPYC)."]}}